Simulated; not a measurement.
{"formula": "Cu2TaS4", "space_group": "P-42m", "property": "relaxed structure and formation energy", "method": {"name": "r²SCAN+rVV10", "program": "dft", "known_error": "On layered crystals in our tests, it missed measured formation enthalpies by 0.08 eV per atom and volumes by 1.9% on average. Its competing phases and elements may have used any of our builds. Put on one zero, their energies agreed within 0.13 meV per atom in nine of ten, but about one magnetic run in fifty ended in another state."}, "notes": ["A learned potential took the relaxation's first steps, and DFT finished it. No distortion of lower symmetry was looked for, except any that an order of spins or orbitals brings, so the crystal may be unstable against one.", "The values with spin–orbit coupling rest on a further run, with no atom moved and the spins started along c. All the others leave it out.", "The hull is built from a list of measured and predicted phases of these elements, in the same method. Most of those were relaxed by a learned potential and then loosely by DFT, which in a few left the potential's cell as it was.", "In our tests the cohesive energies of 22 transition metals missed by 0.4 eV per atom on average, and a compound carries its elements' errors in proportion.", "The states at the Fermi level are averaged over about 0.1 eV.", "The formation energy is relative to fcc Cu, bcc Ta and orthorhombic S₈.", "Our list of phases has no other structure of this formula, so none was compared."], "caution": "Some of these results are doubtful; see the notes after them.", "values": {"formation_energy_eV_per_atom": -0.629, "energy_above_hull_meV_per_atom": 108, "cohesive_energy_eV_per_atom": 4.76, "band_gap_eV": 0.0, "states_at_fermi_level_per_eV_per_atom": 0.43, "unenhanced_sommerfeld_coefficient_mJ_per_K2_per_mol_of_atoms": 1.02, "density_g_per_cm3": 4.86, "volume_Å3_per_atom": 21.31, "magnetic_order": "ferromagnetic", "kind_of_order_is_decided_in_this_method": false, "net_moment_μB_per_formula_unit": 0.89, "formation_energy_with_spin_orbit_eV_per_atom": -0.627, "band_gap_with_spin_orbit_eV": 0.0, "states_at_fermi_level_with_spin_orbit_per_eV_per_atom": 0.44, "dimensions_of_bonding": 2, "is_polar": false, "nearest_neighbours_Å": {"Ta–S": 2.29, "Cu–S": 2.3}, "neighbours": {"Cu": "4 S at 2.30 Å and 2 Ta at 2.79 Å [CuS₄ tetrahedron, angles 105 to 118°]", "Ta": "4 S at 2.29 Å and 4 Cu at 2.79 Å [TaS₄ tetrahedron, angles 106 to 117°]", "S": "1 Ta at 2.29 Å and 2 Cu at 2.30 Å"}, "shortest_distances_of_other_pairs_Å": {"Cu–Cu": 3.94}, "lowest_mixture_of_other_formulas": [{"formula": "CuTaS3", "space_group": "Pnma", "share_of_atoms": 0.714, "formation_energy_eV_per_atom": -0.916, "structure_is_from": "the Materials Project"}, {"formula": "CuS", "space_group": "R-3m", "share_of_atoms": 0.286, "formation_energy_eV_per_atom": -0.291, "structure_is_from": "our own calculations"}], "energy_above_that_mixture_meV_per_atom": 108}, "structure": {"cell": {"a": 5.574, "c": 4.801}, "sites": [["Cu", "2e", 0.5, 0, 0], ["Ta", "1a", 0, 0, 0], ["S", "4n", 0.2484, 0.2484, 0.2487]], "relaxed_in": "r²SCAN+rVV10", "before_relaxation": {"source": "a calculated one from the Alexandria database", "space_group": "P-42m", "cell": {"a": 5.633, "c": 5.257}, "sites": [["Cu", "2e", 0.5, 0, 0], ["Ta", "1a", 0, 0, 0], ["S", "4n", 0.246, 0.246, 0.2306]]}}, "notes_on_the_results": {"notes": ["Through its 4 S, Cu shares edges with 2 Ta, and corners with 4 Cu (Cu–S–Cu 118°). Through its 4 S, Ta shares edges with 4 Cu.", "The strongest bonds, judged by their lengths, form layers, and the shortest contact between those is S–S at 3.67 Å.", "The CuS in the mixture lies 8 meV per atom below a measured form, which is in space group P6_3/mmc (COD 9009723).", "The magnetic order is undecided, since a rougher run with opposed spins, which are slight within the atomic spheres, ended near or below parallel spins and wasn't followed up. DFT often gives a metal weak moments that the real one lacks, so this one's may not be real."]}, "run_times": {"relaxation_and_ground_state": ["The learned potential PET-MAD, first guess at the structure, which DFT may not use (7 atoms): 17 s on 4 vCPUs (AMD EPYC).", "r²SCAN+rVV10 single point, 8 runs (7 atoms): from 11 s (54 k-points, spin-polarised) to 43 s (200 k-points, spin-polarised, light settings) on 4 vCPUs (Intel Xeon), summing to 3.0 min.", "r²SCAN+rVV10 single point, 8 runs (14 atoms, spin-polarised, light settings): from 7 s (100 k-points) to 20 s (128 k-points) on 16 vCPUs, summing to 1.8 min.", "r²SCAN+rVV10 relaxation, 5 runs: from 10 s (14 atoms, 128 k-points, spin-polarised, 2 steps) to 30 s (7 atoms, 588 k-points, spin-polarised, 4 steps) on 16 vCPUs, summing to 86 s.", "r²SCAN+rVV10 single point with band energies, 3 runs (7 atoms, 588 k-points, spin-polarised): from 9 s (bands at 7 k-points) to 17 s (bands at 31 k-points) on 16 vCPUs, summing to 36 s.", "r²SCAN+rVV10 single point with density of states (7 atoms, 128 k-points, 1,024-point k-mesh for the density of states, spin-polarised): 10 s on 16 vCPUs (AMD EPYC).", "r²SCAN+rVV10+SOC single point with density of states (7 atoms, 128 k-points, 1,024-point k-mesh for the density of states): 18 s on 16 vCPUs (AMD EPYC).", "Together these used 81 vCPU-minutes."]}}